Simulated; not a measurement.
{"material": "Nb(110) on LiYF₄(101) (scheelite structure)", "family": "metal films on oxides and halides", "design": {"metal": "Nb(110)", "substrate": "LiYF4(101)"}, "interface": "Nb(110) on LiYF₄(101) (scheelite structure)", "metal_structure": "bcc", "model": "A clean film on a clean face, at 0 K. It is strained to a common cell with at least six of its atoms to a layer, and never to a smaller one or a multiple of that, even where the two lattices match, so it usually meets the face at many different sites. The work of adhesion is the work to part them, or twice the metal's surface energy if that is less. The contact angle follows from it by the Young–Dupré equation.", "method": "r²SCAN+rVV10 with PAW at 450 eV, in the DFT code. The learned potential PET-MAD searched for the face's reconstruction and the film's placing, and DFT relaxed the lowest that it found, with the ceramic's lower half held and the film's outer layers rigid. There is no dipole correction. Each material's crystal and surface energy, and an insulator's band edges, were calculated once beforehand, and aren't among this design's timed runs.", "check_against_measurements": {"summary": "The work of adhesion was compared with published wetting, mostly read at second hand (Harding 1970, Ogino 1973, Li 1992, Gladkikh 2015, and others). Nearly all is of liquid drops, whose works were divided by 0.78, the median ratio of the liquids' measured tensions to the calculated surface energies. On 46 pairs, changes were 0.73 J/m² off, against 0.84 for predicting none, but changes of substrate alone were no better than predicting none, and Fe, Co and Ni on silica came out about 1 J/m² too low. So the least change is supported only for a change of metal. A single contact angle, fitted to all pairs, does better, at 0.60. Pairs that reacted in the laboratory were left out, though some are allowed here, such as Ti on MgO. The angle was not scored, and the height and the barrier are unchecked. Three pairs that were found later, on Y₂O₃ and BaTiO₃, were missed by 0.4 to 0.6 J/m², and leave those figures nearly as they are. Only 16 of the listed crystals were compared, so the rest are unchecked, as are films of Sb, Bi and compounds.", "properties": {"work of adhesion": {"bar": "missed, with an error in a change of 0.73 J/m² where at most 0.45 was allowed, and 73% of signs right where 80% were needed", "least_change_taken_as_resolved": "0.8 J/m²"}}, "failed": {"a work of adhesion's change between two substrates": "an error in a change of 0.68 J/m², against a bar of 0.45 and 0.60 for predicting no change"}}, "work_of_adhesion_J_per_m2": 0.71, "work_to_part_J_per_m2": 0.71, "work_to_part_before_sides_relax_J_per_m2": 1.06, "work_to_part_by_PET_MAD_J_per_m2": 0.44, "contact_angle_degrees": 135, "metal_surface_energy_J_per_m2": 2.48, "ceramic_surface_energy_mean_of_both_faces_J_per_m2": 0.81, "first_layer_above_highest_ceramic_atom_angstrom": 1.78, "first_layer_to_nearest_ceramic_atom": {"Nb–F": {"least_angstrom": 2.3, "mean_angstrom": 2.7}, "Nb–Li": {"least_angstrom": 2.97, "mean_angstrom": 3.53}, "Nb–Y": {"least_angstrom": 3.39, "mean_angstrom": 3.95}}, "in_the_top_angstrom_of_a_cell_of_the_bare_face": "2 F and 1 Li", "area_angstrom2": 91.4, "film_principal_strains": [0.0154, -0.0238], "angle_as_laid_between_film_shortest_in_plane_bond_and_face_shortest_repeat_degrees": 10.1, "k_mesh": [4, 2, 1], "electron_barrier_with_HSE06_edges_eV": 3.19, "ceramic_HSE06_gap_on_its_mesh_eV": 10.41, "barrier_range_over_the_middle_atoms_eV": 0.47, "barrier_definition": "The bulk's HSE06 conduction edge, lined up on the electrostatic potential at the slab's middle atoms, less the slab's r²SCAN+rVV10 Fermi level. The range is the span of those atoms' line-ups. That span is between single sites of a thin, relaxed slab, and isn't the mean's error. In 173 test designs the innermost atoms alone moved the mean by at most about 0.25 eV.", "bulk_HSE06_and_r2SCAN_edges_seconds_on_16_CPUs": 134, "crystals": ["LiYF₄ is indexed in I41/a, with a = 5.135 Å, c = 10.692 Å, as DFT relaxed it. It started from the Crystallography Open Database's entry 2001129, which PET-MAD relaxed first."], "structure_relaxed_by_PET_MAD": {"cell_angstrom": [[-4.423, 4.712, 0.0], [-10.542, -9.424, 0.0], [0.0, 0.0, 28.713]], "elements": ["F", "F", "F", "Li", "Li", "Li", "F", "F", "F", "F", "F", "F", "F", "F", "F", "Y", "Y", "Y", "Y", "Y", "Y", "F", "F", "F", "F", "F", "F", "F", "F", "F", "Li", "Li", "Li", "F", "F", "F", "F", "F", "F", "Li", "Li", "Li", "F", "F", "F", "F", "F", "F", "F", "F", "F", "Y", "Y", "Y", "Y", "Y", "Y", "F", "F", "F", "F", "F", "F", "F", "F", "F", "Li", "Li", "Li", "F", "F", "F", "Nb", "Nb", "Nb", "Nb", "Nb", "Nb", "Nb", "Nb", "Nb", "Nb", "Nb", "Nb", "Nb", "Nb", "Nb", "Nb", "Nb", "Nb", "Nb", "Nb", "Nb", "Nb", "Nb", "Nb", "Nb", "Nb", "Nb", "Nb", "Nb", "Nb", "Nb", "Nb", "Nb", "Nb", "Nb", "Nb", "Nb", "Nb", "Nb", "Nb", "Nb", "Nb", "Nb", "Nb", "Nb", "Nb", "Nb", "Nb"], "positions_angstrom": [[-7.404, -1.295, 5.5], [-9.444, -6.007, 5.5], [-5.364, 3.417, 5.5], [-7.94, -5.251, 6.134], [-14.402, -5.251, 6.134], [-5.9, -0.539, 6.134], [-11.402, -4.391, 6.428], [-2.9, 0.321, 6.428], [-4.94, -4.391, 6.428], [-11.084, -1.735, 6.702], [-13.123, -6.447, 6.702], [-4.621, -1.735, 6.702], [-9.607, -8.333, 6.956], [-5.528, 1.091, 6.956], [-7.568, -3.621, 6.956], [-8.837, -1.708, 7.017], [-10.877, -6.42, 7.017], [-2.375, -1.708, 7.017], [-12.082, -3.192, 8.127], [-3.58, 1.52, 8.127], [-5.619, -3.192, 8.127], [-8.958, -6.012, 8.118], [-4.878, 3.411, 8.118], [-6.918, -1.301, 8.118], [-9.811, -3.22, 8.408], [-11.851, -7.932, 8.408], [-7.771, 1.492, 8.408], [-9.506, -0.545, 8.845], [-11.546, -5.257, 8.845], [-3.044, -0.545, 8.845], [-8.845, -4.564, 9.305], [-0.343, 0.148, 9.305], [-6.805, 0.148, 9.305], [-13.686, -3.702, 9.685], [-5.184, 1.01, 9.685], [-7.224, -3.702, 9.685], [-11.686, -2.118, 10.134], [-3.138, 2.57, 10.112], [-5.175, -2.139, 10.127], [-10.015, -1.309, 10.417], [-12.028, -6.055, 10.44], [-3.512, -1.339, 10.462], [-7.313, -0.513, 10.985], [-9.437, -5.303, 11.02], [-0.695, -0.606, 11.129], [-9.137, -2.646, 11.347], [-11.124, -7.361, 11.465], [-6.98, 2.158, 11.571], [-12.02, -4.614, 11.755], [-3.323, 0.143, 11.637], [-5.468, -4.621, 11.743], [-8.88, -7.364, 11.605], [-4.696, 1.963, 11.626], [-6.834, -2.624, 11.57], [-10.018, -4.063, 12.851], [-1.475, 0.534, 12.92], [-7.949, 0.61, 12.913], [-11.431, -2.322, 12.815], [-2.806, 2.348, 12.815], [-4.993, -2.373, 12.858], [-9.788, -8.699, 13.176], [-5.674, 0.474, 12.979], [-7.774, -4.174, 12.875], [-7.671, -1.526, 13.317], [-9.497, -6.074, 13.622], [-5.131, 3.185, 13.648], [-6.473, -5.37, 13.194], [-13.06, -5.376, 13.303], [-4.749, -0.852, 13.763], [-11.718, -4.728, 14.343], [-3.049, -0.383, 14.233], [-9.651, -0.088, 14.405], [-18.254, -6.692, 16.171], [-21.05, -6.961, 16.363], [-14.712, -3.709, 16.217], [-17.578, -3.954, 16.194], [-20.547, -4.237, 16.277], [-18.838, -9.379, 16.239], [-11.11, -0.582, 16.238], [-13.719, -1.07, 15.909], [-16.876, -1.403, 16.2], [-15.308, -6.327, 15.892], [-13.344, 1.683, 16.287], [-11.633, -3.294, 16.132], [-17.07, -7.87, 18.5], [-19.93, -8.304, 18.504], [-13.531, -4.833, 18.452], [-16.388, -5.157, 18.466], [-19.272, -5.537, 18.515], [-22.131, -5.936, 18.543], [-10.034, -1.703, 18.5], [-12.848, -2.11, 18.473], [-15.73, -2.47, 18.476], [-18.613, -2.805, 18.497], [-12.253, 0.636, 18.5], [-15.075, 0.252, 18.442], [-18.153, -6.767, 20.883], [-21.016, -7.16, 20.883], [-14.639, -3.626, 20.883], [-17.502, -4.019, 20.883], [-20.364, -4.411, 20.883], [-18.804, -9.516, 20.883], [-11.125, -0.485, 20.883], [-13.988, -0.877, 20.883], [-16.85, -1.27, 20.883], [-15.29, -6.375, 20.883], [-13.336, 1.871, 20.883], [-11.776, -3.233, 20.883], [-17.047, -7.945, 23.213], [-19.91, -8.338, 23.213], [-13.533, -4.804, 23.213], [-16.396, -5.197, 23.213], [-19.259, -5.589, 23.213], [-22.121, -5.982, 23.213], [-10.02, -1.663, 23.213], [-12.882, -2.055, 23.213], [-15.745, -2.448, 23.213], [-18.607, -2.841, 23.213], [-12.231, 0.693, 23.213], [-15.093, 0.301, 23.213]]}, "structure_relaxed_by_DFT": {"cell_angstrom": [[-4.423, 4.712, 0.0], [-10.542, -9.424, 0.0], [0.0, 0.0, 28.713]], "elements": ["F", "F", "F", "Li", "Li", "Li", "F", "F", "F", "F", "F", "F", "F", "F", "F", "Y", "Y", "Y", "Y", "Y", "Y", "F", "F", "F", "F", "F", "F", "F", "F", "F", "Li", "Li", "Li", "F", "F", "F", "F", "F", "F", "Li", "Li", "Li", "F", "F", "F", "F", "F", "F", "F", "F", "F", "Y", "Y", "Y", "Y", "Y", "Y", "F", "F", "F", "F", "F", "F", "F", "F", "F", "Li", "Li", "Li", "F", "F", "F", "Nb", "Nb", "Nb", "Nb", "Nb", "Nb", "Nb", "Nb", "Nb", "Nb", "Nb", "Nb", "Nb", "Nb", "Nb", "Nb", "Nb", "Nb", "Nb", "Nb", "Nb", "Nb", "Nb", "Nb", "Nb", "Nb", "Nb", "Nb", "Nb", "Nb", "Nb", "Nb", "Nb", "Nb", "Nb", "Nb", "Nb", "Nb", "Nb", "Nb", "Nb", "Nb", "Nb", "Nb", "Nb", "Nb", "Nb", "Nb"], "positions_angstrom": [[-7.404, -1.295, 5.5], [-9.444, -6.007, 5.5], [-5.364, 3.417, 5.5], [-7.94, -5.251, 6.134], [-14.402, -5.251, 6.134], [-5.9, -0.539, 6.134], [-11.402, -4.391, 6.428], [-2.9, 0.321, 6.428], [-4.94, -4.391, 6.428], [-11.084, -1.735, 6.702], [-13.123, -6.447, 6.702], [-4.621, -1.735, 6.702], [-9.607, -8.333, 6.956], [-5.528, 1.091, 6.956], [-7.568, -3.621, 6.956], [-8.837, -1.708, 7.017], [-10.877, -6.42, 7.017], [-2.375, -1.708, 7.017], [-12.082, -3.192, 8.127], [-3.58, 1.52, 8.127], [-5.619, -3.192, 8.127], [-8.958, -6.012, 8.118], [-4.878, 3.411, 8.118], [-6.918, -1.301, 8.118], [-9.811, -3.22, 8.408], [-11.851, -7.932, 8.408], [-7.771, 1.492, 8.408], [-9.506, -0.545, 8.845], [-11.546, -5.257, 8.845], [-3.044, -0.545, 8.845], [-8.845, -4.564, 9.305], [-0.343, 0.148, 9.305], [-6.805, 0.148, 9.305], [-13.686, -3.702, 9.685], [-5.184, 1.01, 9.685], [-7.224, -3.702, 9.685], [-11.693, -2.118, 10.089], [-3.143, 2.563, 10.076], [-5.184, -2.147, 10.083], [-10.031, -1.321, 10.44], [-12.03, -6.056, 10.472], [-3.529, -1.333, 10.482], [-7.329, -0.55, 10.93], [-9.461, -5.321, 10.945], [-0.745, -0.637, 11.05], [-9.139, -2.668, 11.314], [-11.138, -7.414, 11.397], [-6.994, 2.133, 11.516], [-12.013, -4.626, 11.755], [-3.353, 0.131, 11.634], [-5.476, -4.63, 11.72], [-8.896, -7.352, 11.622], [-4.7, 1.976, 11.642], [-6.842, -2.641, 11.57], [-10.016, -4.08, 12.851], [-1.482, 0.514, 12.893], [-7.957, 0.604, 12.859], [-11.419, -2.328, 12.749], [-2.797, 2.345, 12.752], [-4.971, -2.355, 12.76], [-9.795, -8.78, 13.08], [-5.697, 0.44, 12.9], [-7.784, -4.235, 12.78], [-7.694, -1.534, 13.271], [-9.605, -6.138, 13.463], [-5.182, 3.166, 13.564], [-6.489, -5.397, 13.222], [-13.033, -5.402, 13.301], [-4.749, -0.856, 13.697], [-11.709, -4.718, 14.362], [-3.052, -0.419, 14.239], [-9.649, -0.016, 14.378], [-18.254, -6.634, 16.13], [-20.996, -6.941, 16.269], [-14.644, -3.655, 16.126], [-17.506, -3.878, 16.18], [-20.53, -4.248, 16.234], [-18.781, -9.329, 16.195], [-11.073, -0.505, 16.2], [-13.726, -0.912, 16.063], [-16.842, -1.318, 16.178], [-15.235, -6.246, 15.972], [-13.301, 1.81, 16.217], [-11.588, -3.208, 16.108], [-17.058, -7.826, 18.445], [-19.888, -8.241, 18.44], [-13.504, -4.786, 18.41], [-16.371, -5.105, 18.402], [-19.26, -5.48, 18.453], [-22.092, -5.879, 18.467], [-9.991, -1.652, 18.441], [-12.802, -2.047, 18.415], [-15.701, -2.435, 18.415], [-18.581, -2.738, 18.441], [-12.211, 0.693, 18.447], [-15.025, 0.289, 18.384], [-18.122, -6.722, 20.787], [-20.985, -7.115, 20.787], [-14.608, -3.581, 20.787], [-17.471, -3.973, 20.787], [-20.334, -4.366, 20.787], [-18.774, -9.471, 20.787], [-11.094, -0.439, 20.787], [-13.957, -0.832, 20.787], [-16.82, -1.225, 20.787], [-15.26, -6.329, 20.787], [-13.306, 1.917, 20.787], [-11.746, -3.188, 20.787], [-17.017, -7.9, 23.117], [-19.879, -8.293, 23.117], [-13.503, -4.759, 23.117], [-16.365, -5.151, 23.117], [-19.228, -5.544, 23.117], [-22.091, -5.937, 23.117], [-9.989, -1.617, 23.117], [-12.852, -2.01, 23.117], [-15.714, -2.403, 23.117], [-18.577, -2.795, 23.117], [-12.2, 0.739, 23.117], [-15.063, 0.346, 23.117]]}, "run_times": ["search of a film's placings with PET-MAD (120 atoms): 87 s on 16 vCPUs (AMD EPYC).", "r²SCAN+rVV10 relaxation of a slab, 5 runs (48 to 120 atoms): 31 to 239 s each on 16 vCPUs (AMD EPYC, Intel Xeon).", "r²SCAN+rVV10 levels of a slab (120 atoms): 64 s on 16 vCPUs (AMD EPYC)."]}